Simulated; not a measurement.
{"formula": "Na3Y3NpSe8", "space_group": "R-3m", "property": "band gap", "method": {"name": "HSE06, without phonons or spin–orbit coupling", "program": "dft", "known_error": "We have no test on such magnets, and in our tests on four magnetic dioxides of actinides HSE06 missed the measured gap by 0.3 eV on average."}, "notes": ["Whether the gap is direct is judged in the zone of the magnetic cell, which is twice as large as the crystal's primitive cell and folds its bands.", "Spin–orbit coupling, which is left out, splits a partly filled f shell, and may change this gap markedly.", "The remaining notes are on the crystal's structure and ground state.", "A partly filled 5f shell has several states in r²SCAN, and a calculation can end in one that is up to 0.1 eV per atom above the lowest, with another gap and another ranking of the magnetic orders.", "The ground state's moments on neptunium are the spins alone, without the orbital moments that spin–orbit coupling brings. The real moments on neptunium, and their order, may be quite different, or they may vanish.", "r²SCAN puts the filled 5f levels of neptunium too high and the empty ones too low, so the real gap may be much wider than r²SCAN's.", "r²SCAN+rVV10 can choose the wrong magnetic order, or give one to a crystal that really has none."], "caution": "Some of these results are doubtful; see the notes after them.", "values": {"band_gap_eV": 2.42, "gap_type": "indirect", "least_direct_gap_eV": 2.48, "band_gap_with_spin_orbit_eV": null}, "structure": {"cell": {"a": 8.235, "c": 20.565}, "sites": [["Na", "9d", 0.5, 0, 0.5], ["Y", "9e", 0.5, 0, 0], ["Np", "3a", 0, 0, 0], ["Se", "6c", 0, 0, 0.2555], ["Se", "18h", 0.1653, 0.8347, 0.0767]], "relaxed_in": "r²SCAN+rVV10", "starting_structure": "a calculated one from the Alexandria database"}, "ground_state": {"method": "r²SCAN+rVV10", "program": "dft", "energy_above_hull_meV_per_atom": 25, "band_gap_eV": 1.48, "band_gap_with_spin_orbit_eV": 1.27, "magnetic_order": "antiferromagnetic"}, "notes_on_the_results": {"notes": ["HSE06's state is the lower of two that were found with the d or f orbitals filled differently, by 4 meV per atom.", "HSE06 with spin–orbit coupling isn't set up here for magnets. The change that the coupling makes in r²SCAN+rVV10 would leave a gap of 2.22 eV, but what it does to this partly filled shell there needn't hold in HSE06.", "The remaining notes are on the crystal's structure and ground state.", "The ground state's band edges weren't searched for again with spin–orbit coupling, so its gap with that may be too wide."]}, "run_times": {"this_property": ["HSE06 single point with band energies, 2 runs (30 atoms, 8 k-points, bands at 6 k-points, spin-polarised): 13 to 19 min each on 32 vCPUs.", "PBEsol+U single point, 2 runs (30 atoms, 4 k-points, spin-polarised): 38 s to 9.5 min each on 4 vCPUs (Intel Xeon).", "PBEsol+U search for the lowest filling of the orbitals (30 atoms, 4 k-points, spin-polarised, light settings): 5.6 min on 4 vCPUs (Intel Xeon).", "Together these used 18 vCPU-hours."]}}